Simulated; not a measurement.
{"formula": "Ba2Ga2O5", "space_group": "Imma", "property": "shifts of the vibrations at Γ with pressure", "method": {"name": "harmonic modes at Γ, from force constants by perturbation theory in r²SCAN, in cells with 2% less and more volume, with the shape and atoms relaxed", "program": "The DFT code, with our own scripts for the modes and their slopes", "known_error": "In our tests on 14 insulators without moments, half of 62 measured slopes, all under 10 cm⁻¹ per GPa, were met within 0.4, and nine in ten within 1.1."}, "notes": ["A Grüneisen parameter is −d ln ν/d ln V, and a slope is that times the frequency over the bulk modulus, both at zero pressure and 0 K.", "A line whose frequency is imaginary or zero is given no shift.", "In our tests, two codes' Grüneisen parameters differed by up to 0.15 for lines above 170 cm⁻¹, and mostly by up to 0.4 for those from 90 to 150, and none under 90 was compared. For a line near 90 cm⁻¹ that pressure softens fast, they were −5.9 and −4.4.", "Polar modes are taken at their transverse frequencies.", "A negative frequency is an imaginary one.", "Wavevectors q are in the reciprocal axes of the conventional cell. After ≡ comes the shortest equivalent one.", "The remaining notes are on the crystal's structure and ground state.", "The gap in r²SCAN is typically 20 to 30% too narrow, by our tests."], "caution": "Some of these results are doubtful; see the notes after them.", "structure": {"cell": {"a": 5.769, "b": 15.347, "c": 5.87}, "sites": [["Ba", "8h", 0, 0.1176, 0.5007], ["Ga", "4a", 0, 0, 0], ["Ga", "4e", 0, 0.25, 0.0579], ["O", "4c", 0.25, 0.25, 0.25], ["O", "8g", 0.25, 0.0073, 0.25], ["O", "8h", 0, 0.1392, 0.9424]], "relaxed_in": "r²SCAN", "starting_structure": "a guess, made by putting other elements into another crystal's structure, and relaxing or resizing it with learned potentials"}, "values": {"highest_mode_slope_cm-1_per_GPa": null, "highest_mode_gruneisen_parameter": null, "least_gruneisen_parameter_of_modes_from_50_cm-1": null, "modes": [{"frequency_cm-1": -195, "symmetry": "B1g", "allowed_in": "Raman", "gruneisen_parameter": null, "slope_cm-1_per_GPa": null, "kinetic_energy_and_motion": "O 100%; stretches Ga–O"}, {"frequency_cm-1": 64, "symmetry": "B3g", "allowed_in": "Raman", "gruneisen_parameter": null, "slope_cm-1_per_GPa": null, "kinetic_energy_and_motion": "O 43%, Ba 39%, Ga 18%"}, {"frequency_cm-1": 83, "symmetry": "B3u", "allowed_in": "infrared", "gruneisen_parameter": null, "slope_cm-1_per_GPa": null, "kinetic_energy_and_motion": "O 98%"}, {"frequency_cm-1": 95, "symmetry": "B2u", "allowed_in": "infrared", "gruneisen_parameter": null, "slope_cm-1_per_GPa": null, "kinetic_energy_and_motion": "Ga 78%, O 20%; stretches Ga–O"}, {"frequency_cm-1": 95, "symmetry": "B1g", "allowed_in": "Raman", "gruneisen_parameter": null, "slope_cm-1_per_GPa": null, "kinetic_energy_and_motion": "Ba 99%"}, {"frequency_cm-1": 100, "symmetry": "Au", "allowed_in": "neither Raman nor infrared", "gruneisen_parameter": null, "slope_cm-1_per_GPa": null, "kinetic_energy_and_motion": "Ba 84%, Ga 15%"}, {"frequency_cm-1": 108, "symmetry": "B1u", "allowed_in": "infrared", "gruneisen_parameter": null, "slope_cm-1_per_GPa": null, "kinetic_energy_and_motion": "Ba 86%"}, {"frequency_cm-1": 109, "symmetry": "B2u", "allowed_in": "infrared", "gruneisen_parameter": null, "slope_cm-1_per_GPa": null, "kinetic_energy_and_motion": "Ba 77%, Ga 19%"}, {"frequency_cm-1": 118, "symmetry": "B2g", "allowed_in": "Raman", "gruneisen_parameter": null, "slope_cm-1_per_GPa": null, "kinetic_energy_and_motion": "Ba 98%"}, {"frequency_cm-1": 127, "symmetry": "B3g", "allowed_in": "Raman", "gruneisen_parameter": null, "slope_cm-1_per_GPa": null, "kinetic_energy_and_motion": "Ba 61%, O 22%, Ga 18%"}, {"frequency_cm-1": 129, "symmetry": "Ag", "allowed_in": "Raman", "gruneisen_parameter": null, "slope_cm-1_per_GPa": null, "kinetic_energy_and_motion": "Ba 95%"}, {"frequency_cm-1": 132, "symmetry": "B3g", "allowed_in": "Raman", "gruneisen_parameter": null, "slope_cm-1_per_GPa": null, "kinetic_energy_and_motion": "Ba 98%"}, {"frequency_cm-1": 134, "symmetry": "B3u", "allowed_in": "infrared", "gruneisen_parameter": null, "slope_cm-1_per_GPa": null, "kinetic_energy_and_motion": "Ga 56%, O 24%, Ba 20%"}, {"frequency_cm-1": 144, "symmetry": "B1u", "allowed_in": "infrared", "gruneisen_parameter": null, "slope_cm-1_per_GPa": null, "kinetic_energy_and_motion": "Ga 85%"}, {"frequency_cm-1": 148, "symmetry": "B1u", "allowed_in": "infrared", "gruneisen_parameter": null, "slope_cm-1_per_GPa": null, "kinetic_energy_and_motion": "Ga 92%"}, {"frequency_cm-1": 155, "symmetry": "Ag", "allowed_in": "Raman", "gruneisen_parameter": null, "slope_cm-1_per_GPa": null, "kinetic_energy_and_motion": "Ba 96%"}, {"frequency_cm-1": 157, "symmetry": "B2u", "allowed_in": "infrared", "gruneisen_parameter": null, "slope_cm-1_per_GPa": null, "kinetic_energy_and_motion": "Ba 42%, Ga 39%, O 19%"}, {"frequency_cm-1": 159, "symmetry": "B3u", "allowed_in": "infrared", "gruneisen_parameter": null, "slope_cm-1_per_GPa": null, "kinetic_energy_and_motion": "Ga 76%, Ba 22%"}, {"frequency_cm-1": 165, "symmetry": "Au", "allowed_in": "neither Raman nor infrared", "gruneisen_parameter": null, "slope_cm-1_per_GPa": null, "kinetic_energy_and_motion": "O 90%"}, {"frequency_cm-1": 166, "symmetry": "B1u", "allowed_in": "infrared", "gruneisen_parameter": null, "slope_cm-1_per_GPa": null, "kinetic_energy_and_motion": "Ga 51%, Ba 36%"}, {"frequency_cm-1": 221, "symmetry": "B2u", "allowed_in": "infrared", "gruneisen_parameter": null, "slope_cm-1_per_GPa": null, "kinetic_energy_and_motion": "O 77%"}, {"frequency_cm-1": 225, "symmetry": "B3u", "allowed_in": "infrared", "gruneisen_parameter": null, "slope_cm-1_per_GPa": null, "kinetic_energy_and_motion": "O 78%, Ga 20%; stretches Ga–O"}, {"frequency_cm-1": 229, "symmetry": "B2g", "allowed_in": "Raman", "gruneisen_parameter": null, "slope_cm-1_per_GPa": null, "kinetic_energy_and_motion": "O 85%"}, {"frequency_cm-1": 231, "symmetry": "B1u", "allowed_in": "infrared", "gruneisen_parameter": null, "slope_cm-1_per_GPa": null, "kinetic_energy_and_motion": "O 89%; stretches Ga–O"}, {"frequency_cm-1": 240, "symmetry": "B1g", "allowed_in": "Raman", "gruneisen_parameter": null, "slope_cm-1_per_GPa": null, "kinetic_energy_and_motion": "O 100%"}, {"frequency_cm-1": 249, "symmetry": "B1g", "allowed_in": "Raman", "gruneisen_parameter": null, "slope_cm-1_per_GPa": null, "kinetic_energy_and_motion": "O 99%"}, {"frequency_cm-1": 253, "symmetry": "Au", "allowed_in": "neither Raman nor infrared", "gruneisen_parameter": null, "slope_cm-1_per_GPa": null, "kinetic_energy_and_motion": "Ga 68%, O 22%"}, {"frequency_cm-1": 259, "symmetry": "B2u", "allowed_in": "infrared", "gruneisen_parameter": null, "slope_cm-1_per_GPa": null, "kinetic_energy_and_motion": "Ga 66%, O 24%"}, {"frequency_cm-1": 263, "symmetry": "Ag", "allowed_in": "Raman", "gruneisen_parameter": null, "slope_cm-1_per_GPa": null, "kinetic_energy_and_motion": "Ga 54%, O 39%"}, {"frequency_cm-1": 278, "symmetry": "B3u", "allowed_in": "infrared", "gruneisen_parameter": null, "slope_cm-1_per_GPa": null, "kinetic_energy_and_motion": "O 91%"}, {"frequency_cm-1": 279, "symmetry": "B3g", "allowed_in": "Raman", "gruneisen_parameter": null, "slope_cm-1_per_GPa": null, "kinetic_energy_and_motion": "O 55%, Ga 43%"}, {"frequency_cm-1": 289, "symmetry": "B1u", "allowed_in": "infrared", "gruneisen_parameter": null, "slope_cm-1_per_GPa": null, "kinetic_energy_and_motion": "O 84%, Ga 16%"}, {"frequency_cm-1": 305, "symmetry": "B2u", "allowed_in": "infrared", "gruneisen_parameter": null, "slope_cm-1_per_GPa": null, "kinetic_energy_and_motion": "O 66%, Ga 33%"}, {"frequency_cm-1": 305, "symmetry": "B1u", "allowed_in": "infrared", "gruneisen_parameter": null, "slope_cm-1_per_GPa": null, "kinetic_energy_and_motion": "O 96%"}, {"frequency_cm-1": 307, "symmetry": "Au", "allowed_in": "neither Raman nor infrared", "gruneisen_parameter": null, "slope_cm-1_per_GPa": null, "kinetic_energy_and_motion": "O 97%"}, {"frequency_cm-1": 315, "symmetry": "Ag", "allowed_in": "Raman", "gruneisen_parameter": null, "slope_cm-1_per_GPa": null, "kinetic_energy_and_motion": "O 65%, Ga 33%"}, {"frequency_cm-1": 323, "symmetry": "Au", "allowed_in": "neither Raman nor infrared", "gruneisen_parameter": null, "slope_cm-1_per_GPa": null, "kinetic_energy_and_motion": "O 90%"}, {"frequency_cm-1": 327, "symmetry": "B2g", "allowed_in": "Raman", "gruneisen_parameter": null, "slope_cm-1_per_GPa": null, "kinetic_energy_and_motion": "Ga 53%, O 46%"}, {"frequency_cm-1": 339, "symmetry": "Ag", "allowed_in": "Raman", "gruneisen_parameter": null, "slope_cm-1_per_GPa": null, "kinetic_energy_and_motion": "O 95%"}, {"frequency_cm-1": 348, "symmetry": "B2g", "allowed_in": "Raman", "gruneisen_parameter": null, "slope_cm-1_per_GPa": null, "kinetic_energy_and_motion": "O 68%, Ga 31%"}, {"frequency_cm-1": 405, "symmetry": "B3u", "allowed_in": "infrared", "gruneisen_parameter": null, "slope_cm-1_per_GPa": null, "kinetic_energy_and_motion": "O 100%; stretches Ga–O"}, {"frequency_cm-1": 420, "symmetry": "B2u", "allowed_in": "infrared", "gruneisen_parameter": null, "slope_cm-1_per_GPa": null, "kinetic_energy_and_motion": "O 94%"}, {"frequency_cm-1": 426, "symmetry": "B1u", "allowed_in": "infrared", "gruneisen_parameter": null, "slope_cm-1_per_GPa": null, "kinetic_energy_and_motion": "O 99%; stretches Ga–O"}, {"frequency_cm-1": 437, "symmetry": "B3g", "allowed_in": "Raman", "gruneisen_parameter": null, "slope_cm-1_per_GPa": null, "kinetic_energy_and_motion": "O 99%"}, {"frequency_cm-1": 485, "symmetry": "B3g", "allowed_in": "Raman", "gruneisen_parameter": null, "slope_cm-1_per_GPa": null, "kinetic_energy_and_motion": "O 95%; stretches Ga–O"}, {"frequency_cm-1": 582, "symmetry": "B1u", "allowed_in": "infrared", "gruneisen_parameter": null, "slope_cm-1_per_GPa": null, "kinetic_energy_and_motion": "O 94%; stretches Ga–O"}, {"frequency_cm-1": 639, "symmetry": "B2u", "allowed_in": "infrared", "gruneisen_parameter": null, "slope_cm-1_per_GPa": null, "kinetic_energy_and_motion": "O 79%, Ga 21%; stretches Ga–O"}, {"frequency_cm-1": 648, "symmetry": "Ag", "allowed_in": "Raman", "gruneisen_parameter": null, "slope_cm-1_per_GPa": null, "kinetic_energy_and_motion": "O 97%; stretches Ga–O"}, {"frequency_cm-1": 649, "symmetry": "B3g", "allowed_in": "Raman", "gruneisen_parameter": null, "slope_cm-1_per_GPa": null, "kinetic_energy_and_motion": "O 85%; stretches Ga–O"}, {"frequency_cm-1": 767, "symmetry": "B3u", "allowed_in": "infrared", "gruneisen_parameter": null, "slope_cm-1_per_GPa": null, "kinetic_energy_and_motion": "O 92%; stretches Ga–O"}, {"frequency_cm-1": 867, "symmetry": "B1u", "allowed_in": "infrared", "gruneisen_parameter": null, "slope_cm-1_per_GPa": null, "kinetic_energy_and_motion": "O 96%; stretches Ga–O"}], "bulk_modulus_GPa": 116, "percent_change_of_axes_for_1_percent_of_volume": {"a": 0.3, "b": 0.4, "c": 0.29}}, "ground_state": {"method": "r²SCAN", "program": "dft", "energy_above_hull_meV_per_atom": 100, "magnetic_order": "none"}, "notes_on_the_results": {"notes": ["An imaginary frequency means that in r²SCAN the crystal would distort along that vibration. Moving the atoms along the vibration at 195i cm⁻¹ would lower the space group to C2/c.", "No shift counts as a value, since the structure is unstable as calculated.", "Its harmonic spectrum, by frozen waves, has a mode of 195i cm⁻¹ at the zone-boundary point q = (0, 0, 1) ≡ (0, 1, 0), so the crystal may distort at 0 K, and all of this is for the undistorted structure.", "The remaining notes are on the crystal's structure and ground state.", "Learned potentials relaxed some other structures of this formula and put them higher, and DFT didn't calculate them, so one may still be lower."]}, "run_times": {"this_property": ["r²SCAN relaxation in a fixed cell, 6 runs (18 atoms, 147 k-points): from 10 s (1 step) to 21 s (4 steps) on 16 vCPUs (AMD EPYC), summing to 89 s.", "r²SCAN DFPT Γ-point phonons with their ground state, 3 runs (18 atoms, 64 k-points): 33 to 57 s each on 16 vCPUs, summing to 2.4 min.", "Together these used 62 vCPU-minutes."]}}